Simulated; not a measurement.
{"material": "amorphous Fe₅₂Cr₂₅B₂₃", "nominal_atomic_percent": {"B": 23.0, "Cr": 25.0, "Fe": 52.0}, "how_its_cells_were_made": "The learned potential PET-OMat-S 1.0 cooled 4 melts of about 100 atoms (starting temperature 2400 to 2600 K) at 65 to 72 K/ps, with its pressure corrected to DFT's, to 45% of their starting temperature, and then to 300 K in a few ps. VASP, in r²SCAN at one k-point, with collinear spin from a ferromagnetic start, then relaxed each glass's atoms and volume at 0 K. So fast a quench leaves more disorder than a real glass has, and the composition may really crystallise or unmix.", "cell": "Number 4 of 4. One cell's values scatter about the glass's.", "atoms_in_the_cell": {"B": 24, "Cr": 26, "Fe": 54}, "structure": {"method": "A learned potential's quench, relaxed in r²SCAN by VASP.", "cubic_cell_side_angstrom": 10.297, "positions_angstrom": {"B": [[5.03, 2.73, 9.45], [9.99, 5.94, 8.44], [1.71, 10.21, 8.94], [3.02, 6.38, 3.53], [6.71, 8.02, 5.88], [7.26, 9.32, 8.8], [8.86, 9.7, 9.0], [9.99, 3.04, 0.44], [5.92, 9.98, 1.23], [8.97, 0.0, 5.8], [7.08, 5.6, 9.47], [0.17, 3.01, 5.7], [7.79, 7.73, 2.5], [1.32, 8.29, 1.33], [10.27, 7.24, 4.38], [3.97, 9.84, 6.47], [5.25, 7.04, 6.06], [3.99, 7.75, 9.94], [1.07, 2.55, 7.27], [1.92, 5.05, 0.83], [1.4, 8.23, 4.1], [4.31, 3.4, 6.13], [4.44, 7.21, 3.46], [6.21, 3.23, 2.26]], "Cr": [[8.9, 0.44, 3.6], [2.53, 1.02, 7.21], [3.89, 9.75, 8.68], [0.95, 4.22, 9.24], [0.38, 2.48, 3.4], [3.33, 1.48, 9.63], [3.25, 7.62, 5.48], [5.0, 5.16, 2.19], [4.98, 1.58, 7.5], [8.51, 7.36, 9.29], [8.56, 2.05, 5.24], [2.97, 5.77, 9.28], [8.33, 8.78, 7.07], [0.74, 6.59, 10.21], [1.64, 6.2, 5.11], [6.61, 1.83, 3.82], [8.36, 8.31, 4.63], [3.72, 4.08, 0.22], [0.69, 4.66, 6.89], [2.06, 0.31, 1.04], [7.94, 9.35, 0.73], [0.05, 8.23, 8.23], [5.31, 4.68, 8.12], [9.78, 8.61, 2.81], [7.14, 1.35, 1.63], [6.47, 3.74, 0.31]], "Fe": [[2.15, 8.34, 9.72], [5.79, 9.33, 7.33], [3.35, 5.31, 6.74], [9.28, 2.8, 7.61], [9.51, 6.62, 6.32], [0.67, 1.03, 5.43], [4.51, 5.36, 4.75], [4.68, 0.22, 3.0], [5.28, 6.17, 10.16], [2.63, 9.99, 4.89], [4.02, 9.55, 0.75], [6.88, 0.08, 5.4], [0.05, 4.69, 1.67], [8.91, 4.73, 10.04], [2.73, 1.76, 3.3], [2.5, 4.42, 2.86], [6.92, 4.46, 3.81], [1.1, 10.27, 3.1], [2.11, 8.97, 7.18], [9.89, 1.12, 1.43], [3.14, 6.78, 1.3], [6.96, 2.9, 8.44], [2.33, 3.32, 5.38], [4.62, 2.06, 1.42], [6.41, 3.24, 6.02], [1.74, 2.82, 1.09], [8.8, 4.38, 5.53], [6.39, 6.98, 3.9], [4.61, 3.19, 3.85], [7.29, 5.97, 1.4], [6.0, 0.75, 9.65], [8.14, 4.99, 7.8], [6.93, 9.53, 3.06], [0.33, 4.58, 4.18], [5.57, 7.9, 1.84], [10.21, 0.38, 7.67], [0.83, 1.73, 9.41], [0.08, 9.47, 0.05], [3.03, 3.35, 8.05], [4.5, 1.25, 5.25], [0.26, 8.91, 5.66], [8.59, 1.68, 9.84], [1.6, 6.69, 7.61], [8.81, 6.01, 3.47], [8.5, 3.3, 2.19], [5.09, 8.91, 4.74], [4.12, 7.44, 7.87], [9.35, 7.16, 1.18], [3.02, 8.6, 2.87], [1.11, 6.61, 2.63], [6.96, 5.83, 5.85], [7.7, 0.8, 7.57], [5.85, 8.47, 9.84], [6.55, 7.05, 7.9]]}}, "density": {"method": "The volume that VASP's r²SCAN gave after the learned potential's quench.", "known_error": "Against 31 measured amorphous metals it was 3% high on average, and its root-mean-square error in a change was 9%.", "g_per_cm3": 7.04}}